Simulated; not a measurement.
{"formula": "CsGaSe2", "space_group": "C2/c", "property": "orbital make-up of the electronic states", "method": {"name": "r²SCAN+rVV10, with Löwdin's projections of the states", "program": "our DFT code", "known_error": "In our tests on 61 crystals, our DFT code and VASP agreed within 0.05 eV on a centre and 1 point on a share nine times in ten, but another choice of orbitals often changes a share by 10 to 60% of itself, and typically moves a centre by 0.1 eV, or by 0.3 for an early metal's d and 0.7 for a metal's p."}, "notes": ["Our DFT code projects the states on free atoms' orbitals, made orthogonal by Löwdin's method, and our own script averages over energy, so counts and shares are approximate.", "A shell's centre is the mean energy of the middle 80% of its filled states, over all its element's atoms, and its marks are the means around their 10% and 90% points. Its count includes its share of the bonds, so a formally empty shell has one too.", "Energies are from the valence-band top, and states are counted down to −17 eV. A shell may have gaps between its marks, so its centre is a mean and needn't be a level. Weight in a distant band can pull a mark far out, and the centre too.", "The shares of the highest filled and the lowest empty state are means over any states that are degenerate with them. Those within 0.3 eV can differ, since a flatter band nearby can outweigh that state.", "The empty d shell of Cs isn't projected on, so the other atoms' shares take in part of that weight.", "These states are calculated without spin–orbit coupling, which would split Cs 5p and Se 4p.", "The remaining notes are on the crystal's structure and ground state.", "The gap in r²SCAN+rVV10 is typically 20 to 30% too narrow, by our tests."], "caution": "Some of these results are doubtful; see the notes after them.", "structure": {"cell": {"a": 11.02, "b": 11.02, "c": 16.82, "beta": 99.47}, "sites": [["Cs", "8f", 0.0378, 0.1875, 0.3992], ["Cs", "8f", 0.2133, 0.438, 0.1033], ["Ga", "8f", 0.1037, 0.1889, 0.6714], ["Ga", "8f", 0.143, 0.4356, 0.8286], ["Se", "4e", 0, 0.4301, 0.25], ["Se", "4e", 0, 0.9453, 0.25], ["Se", "8f", 0.0422, 0.3124, 0.9186], ["Se", "8f", 0.2085, 0.0624, 0.5843], ["Se", "8f", 0.2424, 0.1879, 0.2498]], "relaxed_in": "r²SCAN+rVV10", "starting_structure": "a calculated one from the Materials Cloud three-dimensional crystals database, as copied in the data set Massive Atomic Diversity"}, "values": {"filled_shells": {"Cs 5p": {"electrons_per_atom": 6.0, "centre_eV": -7.89, "lower_mark_eV": -8.4, "upper_mark_eV": -7.5}, "Ga 4s": {"electrons_per_atom": 1.0, "centre_eV": -6.62, "lower_mark_eV": -12.7, "upper_mark_eV": -4.2}, "Ga 4p": {"electrons_per_atom": 1.8, "centre_eV": null, "lower_mark_eV": null, "upper_mark_eV": -1.4}, "Se 4p": {"electrons_per_atom": 4.7, "centre_eV": -1.56, "lower_mark_eV": -4.5, "upper_mark_eV": -0.3}}, "shares_within_0.3_eV_of_the_valence_band_top_percent": {"Se 4p": 96, "Ga 4p": 1, "the rest": 3}, "shares_within_0.3_eV_of_the_conduction_band_bottom_percent": {"Ga 4s": 28, "Se 4p": 21, "Ga 4p": 12, "the rest": 40}, "shares_of_the_highest_filled_state_percent": {"Se 4p": 97, "the rest": 3}, "shares_of_the_lowest_empty_state_percent": {"Ga 4s": 27, "Se 4p": 17, "Ga 4p": 10, "the rest": 47}}, "ground_state": {"method": "r²SCAN+rVV10", "program": "our DFT code", "energy_above_hull_meV_per_atom": 0, "magnetic_order": "none"}, "notes_on_the_results": {"notes": ["Part of Ga 4p lies far down, among the s bands, which pull its lower mark down to −12.1 eV, and can pull its centre too, which comes out at −5.04 eV, so neither is given as a value.", "The highest energy at which Cs 5p holds most of the states is −7.36 eV, and the next band begins 1.40 eV above that.", "The rest of the states lies in shells that aren't named, such as most elements' outer s, or in no orbital, as between the atoms. At the conduction-band bottom it is so large that the named shells are a poor description. Most metals' empty p shells aren't projected on, so their neighbours' counts and shares take in part of that weight."]}, "run_times": {"this_property": ["Our DFT code, r²SCAN+rVV10 single point with density of states (32 atoms, 48 k-points, 196-point k-mesh for the density of states): 3.1 min on 16 vCPUs (AMD EPYC)."]}}